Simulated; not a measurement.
{"formula": "Ce2Fe2O3S2", "space_group": "I4/mmm", "property": "band gap", "method": {"name": "HSE06, without phonons or spin–orbit coupling", "program": "dft", "known_error": "In our tests on 44 magnetic insulators of 3d metals, HSE06 missed the measured gap, mostly an edge of absorption, by 0.7 eV on average, and was usually too wide."}, "notes": ["HSE06 can hold up moments and open a false gap in a compound that is really a metal, as many with one d electron or a mixed valence are.", "The remaining notes are on the crystal's structure and ground state.", "r²SCAN leaves the 4f electron of trivalent Ce at the Fermi level, which can make an insulator a metal. A partly filled 4f shell has several states in r²SCAN, and a calculation can end in one that is up to 0.1 eV per atom above the lowest.", "Without a U, r²SCAN can turn an insulating oxide or halide with moments into a metal.", "r²SCAN can give a metal moments that are too large, or that the real one lacks, and can choose the wrong order.", "r²SCAN puts the magnetic metals Cr, Fe and Co too low in energy beside many of their compounds, so this crystal's energy above the hull may be too high."], "caution": "Some of these results are doubtful; see the notes after them.", "structure": {"cell": {"a": 3.996, "c": 17.335}, "sites": [["Ce", "4e", 0, 0, 0.1792], ["Fe", "4c", 0, 0.5, 0], ["O", "2a", 0, 0, 0], ["O", "4d", 0, 0.5, 0.25], ["S", "4e", 0, 0, 0.4042]], "relaxed_in": "r²SCAN", "starting_structure": "a calculated one from the Materials Project"}, "values": {"band_gap_eV": 0.46, "gap_type": "direct", "valence_top_at": "Γ", "conduction_bottom_at": "Γ", "least_direct_gap_eV": 0.46}, "ground_state": {"method": "r²SCAN", "program": "dft", "energy_above_hull_meV_per_atom": 67, "band_gap_eV": 0.0, "magnetic_order": "ferrimagnetic"}, "notes_on_the_results": {"notes": ["Both edges belong to the minority spin.", "HSE06's state is the lower of two that were found with the d or f orbitals filled differently, by 16 meV per atom.", "The remaining notes are on the crystal's structure and ground state.", "A distortion to a lower symmetry shifts atoms by up to 0.04 Å, which is averaged out in the structure that is given."]}, "run_times": {"this_property": ["HSE06 single point with band energies, 3 runs (9 atoms, 135 k-points, spin-polarised): from 7.8 min (bands at 7 k-points) to 19 min (bands at 14 k-points) on 16 vCPUs (AMD EPYC), summing to 37 min.", "PBEsol+U single point, 3 runs (9 atoms, 20 k-points, spin-polarised): 10 s to 1.9 min each on 4 vCPUs (AMD EPYC), summing to 2.4 min.", "PBEsol+U search for the lowest filling of the orbitals (9 atoms, 20 k-points, spin-polarised, light settings): 1.7 min on 4 vCPUs (AMD EPYC).", "Together these used 10 vCPU-hours."]}}